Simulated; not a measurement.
{"property": "XPS core-level shifts at a defect", "host": "wurtzite GaN", "formula": "GaN", "space_group": "P6_3mc", "defect": "As on a site of N next to an interstitial Li", "symbol": "As_N–Li_i(+1)", "charge": 1, "series": ["Core-level shifts of Li in wurtzite GaN", "Core-level shifts of As in wurtzite GaN", "Core-level shifts of the host's atoms around a guest on a site of N next to an interstitial Li in wurtzite GaN"], "method": "Every value is calculated by DFT, and not measured, in the plane-wave PAW program VASP 6.6.1. The cell has 156 sites, on a lattice from r²SCAN in our DFT code, with one mean-value k-point, a cutoff of 410 eV, a finer grid for the density than usual and the PAW files As_GW, Ga_d_GW, Li_GW and N. The start is the lowest state of this charge in an earlier search of many sites, shapes and spins, in r²SCAN and HSE06. Its relaxation is in the meta-GGA r²SCAN, as a closed shell. That state's bonds, charges and core levels are used to choose at most three atoms, within 5.5 Å of the defect. On that structure, r²SCAN, the screened hybrid HSE06 and the GGA PBEsol give each one's binding energy as the difference of two total energies (ΔSCF), without and with a whole core hole. Its electron leaves the cell, the valence electrons relax, and the atoms and the other core electrons are held. The hole has no spin, and there is no spin–orbit coupling. Such an energy holds a constant of the PAW file, so only its shift is given, from a reference in the same supercell. Our own code aligns each cell with the perfect one by its far atoms' core levels, and takes out the potential of a charged defect's images, as Kumagai and Oba's point charges (Phys. Rev. B 89, 195205) in the crystal's calculated static permittivity. Bader charges are from critic2, with the smooth valence density summed in the whole density's basins, so they can differ from all-electron ones. The warm-ups start from neutral atoms' density, which in a charged cell draws a harmless warning from VASP's mixer (BRMIX).", "definitions": "A positive shift is to a higher binding energy. It's that between two peaks of one sample, with one Fermi level, in the limit of few defects. A defect that moves the Fermi level also moves all the peaks together, which isn't counted. A charged defect's own potential is counted, with no screening by free carriers or by a nearby defect of the other sign. The initial-state part is from the Kohn–Sham core level in the ground state, and the screening part is the rest, which is negative where the electrons screen the hole better than at the reference. The final state is the one that an SCF with a closed shell reached, and there are no satellites, widths or intensities. Few atoms lie beside a dilute defect, so a shift doesn't show that its peak could be seen. A small v is a vacancy.", "lab_check": "This method missed its lab check, whose mark was a mean miss of 25%. On 36 shifts of a host's atom with one or two known bonds changed, r²SCAN's mean miss was 0.63 eV, or 56% of the measured shifts' mean size (59% in HSE06 and 52% in PBEsol). Of the 34 that were measured at 0.3 eV or more, it gave 33 the right sign and 1 almost no shift, but it gave the smaller shift of Si–H in silicon the wrong sign. All are lines of O, C, Si, Ge or As, so no metal's line was checked, and none was measured at a lone defect in a bulk crystal. They are of the same bond at a surface, at an interface or in a film, where its strain, screening and charge differ. Our shift was too large in 13 of the 14 where our defect was charged (mostly O–H), and too small in 15 of the 22 where it was neutral. On 6 shifts between two forms of a guest, mostly in heavily doped or implanted samples, r²SCAN's mean miss was 2.55 eV (89%), with every sign right. Most of that miss is from two shifts in SiO₂ between forms of opposite charge, which it made about 2.5 times too large.", "known_error": "In our tests in r²SCAN, a cell about twice as large moved 35 shifts at 16 charged defects by a mean 0.02 eV (1.5% of their mean size) and at most 0.08, and 12 shifts at 6 neutral ones by a mean 0.04 eV (6%) and at most 0.15, at a deep defect in silicon. A cutoff of 600 eV with harder PAW files for the light elements moved 20 shifts by a mean 0.01 eV (0.7%). Like atoms' core levels in the perfect cells differ by up to 0.04 eV, and mostly by under 0.01, so a shift of under 0.1 eV means little. Searching 61 defects again, with three times the random moves, found a lower state at 7 of their 183 stable charges (4%).", "notes": ["This PAW file for As freezes the shallow 3d shell that holds the hole, which can put its shifts off, above all beside O or F. "], "lines": [{"line": "Li 1s", "atom": "Li1", "which": "the defect's own Li", "neighbours_in_r²SCAN": "3 N at 1.98 to 2.00 Å, 6 Ga at 2.35 to 2.45 Å and 1 As at 2.56 Å", "Bader_charge_in_r²SCAN_e": 0.81, "against": "the line of Li_Ga(-2) in the same crystal", "shift_eV": {"r²SCAN": 3.81, "HSE06": 3.84, "PBEsol": 3.59}, "agreement_between_methods": "The three methods agree on the sign. They span 0.25 eV, or 7% of their mean size.", "parts_in_r²SCAN_eV": {"initial_state": 4.32, "screening": -0.51}, "alignment_and_images_included_in_r²SCAN_eV": 1.15, "reference_sites_in_r²SCAN": [{"neighbours": "4 N at 2.03 to 2.04 Å", "Bader_charge_e": 0.83}]}, {"line": "As 3d", "atom": "As2", "which": "the defect's own As", "neighbours_in_r²SCAN": "4 Ga at 2.26 to 2.28 Å and 1 Li at 2.56 Å", "Bader_charge_in_r²SCAN_e": -0.99, "against": "the line of As_Ga(+2) in the same crystal", "shift_eV": {"r²SCAN": -4.57, "HSE06": -4.64, "PBEsol": -4.21}, "agreement_between_methods": "The three methods agree on the sign. They span 0.43 eV, or 10% of their mean size.", "parts_in_r²SCAN_eV": {"initial_state": -4.64, "screening": 0.07}, "alignment_and_images_included_in_r²SCAN_eV": -0.27, "reference_sites_in_r²SCAN": [{"neighbours": "4 N at 1.83 to 1.84 Å", "Bader_charge_e": 2.1}]}, {"line": "Ga 2p", "atom": "Ga8", "which": "the Ga whose bonds the defect changes most, or one of several such, which is on or near a site of its own, 2.3 Å from the nearest part of the defect", "neighbours_in_r²SCAN": "3 N at 1.89 to 1.99 Å, 1 As at 2.28 Å and 1 Li at 2.36 Å", "Bader_charge_in_r²SCAN_e": 1.38, "against": "the line of Ga in the perfect crystal", "shift_eV": {"r²SCAN": 0.5, "HSE06": 0.51, "PBEsol": 0.5}, "agreement_between_methods": "The three methods agree on the sign. They span 0.01 eV, or 2% of their mean size.", "parts_in_r²SCAN_eV": {"initial_state": 0.79, "screening": -0.29}, "alignment_and_images_included_in_r²SCAN_eV": 0.4, "reference_sites_in_r²SCAN": [{"neighbours": "4 N at 1.95 Å", "Bader_charge_e": 1.61}]}], "structure_in_r²SCAN": {"shape": "One Li lies between the sites, with 3 N at 1.98 to 2.00 Å, 6 Ga at 2.35 to 2.45 Å and 1 As at 2.56 Å. One As lies on a 4-fold site of N, with 4 Ga at 2.26 to 2.28 Å and 1 Li at 2.56 Å. Those two atoms are 2.56 Å apart.", "largest_force_eV_per_Å": 0.03, "triplet_above_the_closed_shell_at_this_structure_and_k_point_eV": 3.01, "nearest_and_most_shifted_atoms": {"columns": "atom, x, y and z (Å from the defect's middle), Bader charge (e), and initial-state shift (eV; As 3d, Ga 2p, Li 1s and N 1s) from its own site in the perfect crystal, or for one of the defect's own atoms from its reference", "rows": ["Li1 0.769 0.444 0.920 +0.81 +4.32", "As2 -0.769 -0.444 -0.920 -0.99 -4.64", "N3 0.864 -1.356 1.740 -1.65 +0.62", "N4 -0.744 1.425 1.740 -1.65 +0.62", "N5 2.374 1.369 1.667 -1.66 +0.65", "Ga6 -2.616 -1.505 -0.163 +1.42 +0.46", "Ga7 -0.769 -0.444 -3.193 +1.44 +0.42", "Ga8 1.073 -1.593 -0.225 +1.38 +0.79", "Ga9 -0.844 1.726 -0.224 +1.38 +0.79", "Ga10 2.493 1.435 -0.332 +1.58 +0.71", "Ga11 -0.860 -0.497 2.362 +1.59 +0.79", "Ga12 0.836 2.393 2.403 +1.59 +0.56", "Ga13 2.494 -0.475 2.404 +1.59 +0.56", "N14 0.863 2.380 -0.895 -1.61 +0.51", "N15 2.499 -0.450 -0.896 -1.61 +0.52", "N16 -2.407 -1.388 -3.591 -1.60 +0.22"]}, "references": {"As_Ga(+2)": "One As lies on a 4-fold site of Ga, with 4 N at 1.83 to 1.84 Å.", "Li_Ga(-2)": "One Li lies on a 4-fold site of Ga, with 4 N at 2.03 to 2.04 Å."}, "primitive_cell_Å": ["3.1839 0.0000 0.0000", "-1.5920 2.7574 0.0000", "0.0000 0.0000 5.1846"], "supercell_matrix": [[3, -1, 1], [-2, -3, 2], [1, -2, -2]], "nearest_image_Å": 12.6}, "run_times": ["r²SCAN relaxation in VASP, with core levels and a triplet's single point, 3 runs (156 to 157 atoms): 820 to 1,163 s each on 16 vCPUs (AMD EPYC, Intel Xeon).", "r²SCAN relaxation of the perfect cell in VASP, with core levels (156 atoms): 701 s on 16 vCPUs (AMD EPYC).", "r²SCAN single point in VASP, and its Bader charges in critic2, 4 runs (156 to 157 atoms): 462 to 656 s each on 16 vCPUs (AMD EPYC, Intel Xeon).", "r²SCAN single points without a core hole and with each, in VASP, from a semilocal warm-up, 5 runs (156 to 157 atoms): 970 to 1,860 s each on 16 vCPUs (AMD EPYC).", "HSE06 single point without a core hole, in VASP, from a semilocal warm-up, 4 runs (156 to 157 atoms): 2,065 to 3,015 s each on 16 vCPUs (AMD EPYC).", "HSE06 single point with a core hole, in VASP, from a semilocal warm-up, 7 runs (156 to 157 atoms): 1,604 to 3,593 s each on 16 vCPUs (AMD EPYC, Intel Xeon).", "PBEsol single points without a core hole and with each, in VASP, from a semilocal warm-up, 5 runs (156 to 157 atoms): 443 to 1,404 s each on 16 vCPUs (AMD EPYC).", "PBEsol single point without a core hole, in VASP, from a semilocal warm-up (156 atoms): 181 s on 16 vCPUs (Intel Xeon)."]}